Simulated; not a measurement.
{"formula": "Li2SrSnS4", "space_group": "I-42m", "property": "lattice thermal conductivity", "of": {"temperature_K": 300}, "method": {"name": "the phonons' Boltzmann equation with three-phonon, four-phonon and isotope scattering, and wave-like tunnelling between branches, on forces from r²SCAN", "program": "The DFT code, phono3py 4.13 and FourPhonon 1.3, with our own scripts for the force constants", "known_error": "In our test of r²SCAN near 300 K on 44 crystals that are bonded in three dimensions, it lay typically 13% above single crystals' measured values and 50% above polycrystals', and one in ten was off by a factor of 2."}, "notes": ["The conductivity is a mean over directions, for the perfect lattice as it is at 0 K, whether or not that survives to this temperature.", "The force constants were fitted to the forces in 140 randomly displaced supercells, with Born charges found by perturbation theory with r²SCAN.", "The strongest bonds set the cubic forces' share, which says little of a loosely held atom.", "The carriers' medians are weighted by the heat that each mode carries, and that of the free path needn't be the product of the other two. These medians follow whichever modes still carry the heat, so more scattering can raise them.", "Branches are counted from the lowest at each wavevector.", "The phonons' mesh has 1,458 wavevectors, and a listed mode's share of the heat is that of all its equivalent wavevectors together. The modes nearest Γ also stand for the longer waves that the mesh misses, so their shares, and those of the lowest frequencies, depend on the mesh.", "Tunnelling between branches is in the conductivity, and is left out of the shares of the heat and of the medians.", "The grains' walls are taken to scatter every phonon. The values by axis within one grain have the bulk crystal's tunnelling.", "Wavevectors q are in the reciprocal axes of the conventional cell.", "The values leave out spin–orbit coupling.", "The remaining notes are on the crystal's structure and ground state.", "The gap in r²SCAN is typically 20 to 30% too narrow, by our tests."], "values": {"conductivity_W_per_m_K": 2.4, "conductivity_by_axis_W_per_m_K": {"a": 2.7, "b": 2.7, "c": 2.0}, "isotopically_pure_conductivity_W_per_m_K": 2.5, "conductivity_in_100_nm_grains_W_per_m_K": 1.9, "conductivity_by_axis_within_one_100_nm_grain_W_per_m_K": {"a": 2.1, "b": 2.1, "c": 1.6}, "frequency_below_which_heat_is_carried_in_100_nm_grains_cm-1": {"50%": 62, "90%": 175}, "percent_of_heat_by_the_lowest_three_branches_in_100_nm_grains": 73, "lattice_thermal_diffusivity_mm2_per_s": 1.5, "isochoric_heat_capacity_MJ_per_m3_K": 1.66, "heat_carriers": {"median_free_path_nm": 17, "median_speed_km_per_s": 2.4, "median_lifetime_ps": 6.4, "percent_of_heat_capacity_that_carries_half_the_heat": 1.7}, "frequency_below_which_heat_is_carried_cm-1": {"50%": 57, "90%": 157}, "percent_of_heat_by_frequency_cm-1": {"0 to 25": 12, "25 to 50": 31, "50 to 75": 29, "75 to 100": 11, "100 to 125": 2, "125 to 150": 4, "150 to 175": 3, "175 to 200": 3, "200 to 225": 2, "over 225": 3}, "percent_of_heat_by_branch": {"1": 22, "2": 29, "3": 28, "4": 3, "5": 1, "6": 1, "7 to 24": 17}, "modes_that_carry_the_most_heat": [{"branch": 3, "at": "q = (1/9, 0, 1/9)", "equivalent_wavevectors": 8, "frequency_cm-1": 34, "speed_km_per_s": 4.7, "lifetime_ps": 19, "percent_of_heat": 3.6}, {"branch": 3, "at": "q = (1/9, 0, 0)", "equivalent_wavevectors": 4, "frequency_cm-1": 28, "speed_km_per_s": 5.0, "lifetime_ps": 25, "percent_of_heat": 3.5}, {"branch": 2, "at": "q = (1/9, 0, 0)", "equivalent_wavevectors": 4, "frequency_cm-1": 14, "speed_km_per_s": 2.4, "lifetime_ps": 53, "percent_of_heat": 1.7}, {"branch": 2, "at": "q = (1/9, 1/9, 1/9)", "equivalent_wavevectors": 8, "frequency_cm-1": 26, "speed_km_per_s": 2.8, "lifetime_ps": 25, "percent_of_heat": 1.6}, {"branch": 3, "at": "q = (1/9, 1/9, 1/9)", "equivalent_wavevectors": 8, "frequency_cm-1": 44, "speed_km_per_s": 4.6, "lifetime_ps": 9.1, "percent_of_heat": 1.5}, {"branch": 3, "at": "q = (1/9, 1/9, 0)", "equivalent_wavevectors": 4, "frequency_cm-1": 37, "speed_km_per_s": 4.6, "lifetime_ps": 15, "percent_of_heat": 1.4}, {"branch": 3, "at": "q = (2/9, 1/9, 1/9)", "equivalent_wavevectors": 16, "frequency_cm-1": 62, "speed_km_per_s": 4.1, "lifetime_ps": 6.1, "percent_of_heat": 1.4}, {"branch": 2, "at": "q = (1/9, 0, 1/9)", "equivalent_wavevectors": 8, "frequency_cm-1": 20, "speed_km_per_s": 2.8, "lifetime_ps": 20, "percent_of_heat": 1.3}], "heat_capacity_weighted_anharmonic_linewidth_percent_of_frequency": 2.6, "cubic_forces_at_classical_thermal_displacements_percent_of_harmonic": 19, "four_phonon_percent_of_heat_carrying_phonons_scattering": 9, "tunnelling_percent_of_conductivity": 7}, "structure": {"cell": {"a": 6.693, "c": 8.011}, "sites": [["Li", "4d", 0, 0.5, 0.25], ["Sr", "2a", 0, 0, 0], ["Sn", "2b", 0, 0, 0.5], ["S", "8i", 0.2074, 0.2074, 0.3289]], "relaxed_in": "r²SCAN", "starting_structure": "a measured one from the Crystallography Open Database"}, "ground_state": {"method": "r²SCAN", "program": "dft", "energy_above_hull_meV_per_atom": 0, "magnetic_order": "none"}, "notes_on_the_results": {"notes": ["The conductivity would be 10% higher without four-phonon scattering, and unchanged in the relaxation-time approximation.", "Our own correction for the longest sound waves, which phono3py's mesh samples poorly, gives 8% of the conductivity.", "Tunnelling isn't calculated again for the mean values without four-phonon scattering, with one isotope of each element and in grains, but is held at 0.17 W/(m K).", "By the fitted force constants, the lowest optical mode at Γ is 100 cm⁻¹, moving the atoms mostly perpendicular to c, with 66% of its kinetic energy on Sr, 20% on Sn and 14% on S; and the lowest mode of the waves that double the cell, at q = (1/2, 1/2, 0), is 66 cm⁻¹, moving the atoms mostly along c, with 42% of its kinetic energy on Sn, 36% on Sr and 22% on S.", "A separate calculation of its harmonic spectrum, by frozen waves, found no imaginary mode at its own wavevectors."]}, "run_times": {"this_property": ["Drawing of randomly displaced supercells: 1 s on 4 vCPUs (AMD EPYC).", "r²SCAN single point, 66 runs: from 7 s (40 atoms, 9 k-points) to 19 s (40 atoms, 12 k-points) on 16 vCPUs, summing to 12 min.", "r²SCAN single point, 78 runs: from 8 s (24 atoms, 12 k-points) to 34 s (32 atoms, 12 k-points) on 4 vCPUs (AMD EPYC), summing to 23 min.", "r²SCAN DFPT permittivity and Born charges with their ground state (8 atoms, 5×5×5 k-mesh, further k-points of its own for the field's response): 8 s on 16 vCPUs (AMD EPYC).", "phono3py and FourPhonon, phonon Boltzmann transport with three-phonon scattering and randomly sampled four-phonon processes, after a fit of force constants to given forces (8 atoms, 1,458 three-phonon q-points): 4.8 min on 16 vCPUs (Intel Xeon).", "Together these used 6.1 vCPU-hours."]}}